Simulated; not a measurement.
{"formula": "C3H13Cl2N3OPt", "space_group": "P-1", "property": "refractive index and optical absorption", "method": {"name": "r²SCAN+rVV10 by independent particles, moved to HSE06's gap, without excitons, local fields, phonons or spin–orbit coupling", "program": "dft", "known_error": "In our tests on three crystals of molecules or rare-gas atoms the refractive index was 6 to 9% too high, partly because their relaxed cells are denser than the measured ones."}, "notes": ["If p, d or f levels of Pt form a band edge, spin–orbit coupling mixes them, which can brighten a weak or forbidden transition, though not one that parity forbids, and can shrink the spread between polarisations.", "If this gap lies between the filled and the empty d levels of Pt, excitations within that shell can absorb light far below it.", "The onsets rest on HSE06's gap, which is too narrow in such crystals, and leave out excitons, which lower a real edge and so take back much of that error, or reverse it. In our two tests, that gap lay 0.3 and 0.4 eV above the measured edge of absorption.", "Coordinates of k are in the reciprocal axes of the conventional cell.", "The remaining notes are on the crystal's structure and ground state.", "In a crystal of molecules, the gap in r²SCAN+rVV10 was typically 35 to 45% narrower than by G₀W₀ in our tests."], "caution": "Some of these results are doubtful; see the notes after them.", "values": {"refractive_index_at_long_wavelengths": 1.74, "electronic_permittivity": 3.02, "refractive_index_at_589_nm": 1.77, "refractive_index_at_589_nm_by_polarisation": {"at 12° from b": 1.71, "at 38° from a": 1.76, "at 46° from c": 1.83}, "birefringence_at_long_wavelengths": 0.112, "birefringence_at_589_nm": 0.115, "abbe_number": 36, "onset_of_direct_absorption_at_1_per_μm_eV": 4.81, "onset_above_band_gap_eV": 1.4, "onset_of_direct_absorption_at_10_per_μm_eV": 5.33, "direct_absorption_at_589_nm_per_μm": 0, "efficiency_of_an_ideal_solar_cell_0.5_μm_thick_by_direct_absorption_percent": 0.0}, "structure": {"cell": {"a": 6.196, "b": 6.629, "c": 11.42, "alpha": 105.38, "beta": 96, "gamma": 97.48}, "sites": [["N", "2i", 0.0437, 0.2497, 0.4969], ["N", "2i", 0.2467, 0.7001, 0.8978], ["N", "2i", 0.4372, 0.8546, 0.1582], ["H", "2i", 0.0627, 0.178, 0.3135], ["H", "2i", 0.1014, 0.8391, 0.3617], ["H", "2i", -0.0021, 0.5674, 0.3305], ["H", "2i", 0.1428, 0.7939, 0.9398], ["H", "2i", 0.1751, 0.5462, 0.8848], ["H", "2i", 0.2442, 0.6789, 0.4355], ["H", "2i", 0.2579, 0.7267, 0.814], ["H", "2i", 0.3123, 0.1361, 0.5707], ["H", "2i", 0.3105, 0.9361, 0.15], ["H", "2i", 0.352, 0.4142, 0.5894], ["H", "2i", 0.3548, 0.2348, 0.4428], ["H", "2i", 0.3831, 0.725, 0.1864], ["H", "2i", 0.4411, 0.0456, 0.7768], ["Pt", "2i", 0.4464, 0.2486, 0.0048], ["C", "2i", 0.0526, 0.7948, 0.6192], ["C", "2i", 0.0831, 0.7069, 0.4022], ["C", "2i", 0.2794, 0.259, 0.5266], ["O", "2i", 0.2518, 0.8029, 0.6514], ["Cl", "2i", 0.0981, 0.1922, 0.8921], ["Cl", "2i", 0.3171, 0.3678, 0.1904]], "relaxed_in": "r²SCAN+rVV10", "starting_structure": "a measured one from the Crystallography Open Database"}, "ground_state": {"method": "r²SCAN+rVV10", "program": "dft", "energy_above_hull_meV_per_atom": 129, "magnetic_order": "none"}, "notes_on_the_results": {"notes": ["Every transition is moved up by 1.20 eV, which makes the least direct gap 3.48 eV, as in HSE06. The band gap in HSE06 is 3.41 eV, and without phonons nothing is absorbed between the two.", "The transition across r²SCAN+rVV10's least direct gap, at the zone-boundary point k = (0.5, 0, −0.5), is forbidden or nearly so: its Kane energy 2|p|²/m is under 0.01 eV. The first transition at that point whose mean Kane energy is 1 eV or more lies 1.90 eV higher.", "Direct absorption that is under 1 per μm, but can still matter in a thick piece, begins at the least direct gap of 3.48 eV.", "Some polarisation reaches 1 per μm at 4.50 eV, and at 4.85 eV all of them do, a spread of 0.35 eV. The first polarisation lies at 3° from b and the last at 38° from c, 84° apart. In between, the strongest absorption falls back to 1.2 per μm, at 4.75 eV.", "Up to 10 eV, the mean ε₂, smoothed by 0.1 eV, has peaks of 1.8 at 5.5 eV, 3.6 at 7.4 eV and 3.5 at 7.8 eV.", "Spin–orbit coupling, which is left out, narrows the least direct gap by 0.09 eV, and may move the onsets by as much."]}, "run_times": {"this_property": ["HSE06 single point with band energies (46 atoms, 24 k-points, bands at 7 k-points): 39 s on 32 vCPUs (Intel Xeon).", "r²SCAN+rVV10 single point with independent-particle optics (46 atoms, 40 k-points, 20-point k-mesh for the optics, 197 bands, k·p interpolation between the k-points): 69 s on 16 vCPUs (Intel Xeon).", "r²SCAN+rVV10 single point with independent-particle optics (46 atoms, 40 k-points, 1 k-point for the optics, 70 empty bands): 23 s on 16 vCPUs (Intel Xeon).", "Together these used 45 vCPU-minutes."]}}